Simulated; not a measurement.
{"formula": "ScAgZn14", "space_group": "Amm2", "property": "relaxed structure and formation energy", "method": {"name": "r²SCAN", "program": "dft", "known_error": "On alloys and other crystals with few anions or none in our tests, it missed measured formation enthalpies by 0.05 eV per atom and volumes by 1.5% on average. Its competing phases and elements may have used any of our builds. Put on one zero, their energies agreed within 0.13 meV per atom in nine of ten, but about one magnetic run in fifty ended in another state."}, "notes": ["A learned potential took the relaxation's first steps, and DFT finished it. No distortion of lower symmetry was looked for, except any that an order of spins or orbitals brings, so the crystal may be unstable against one.", "The hull is built from a list of measured and predicted phases of these elements, in the same method. Most of those were relaxed by a learned potential and then loosely by DFT, which in a few left the potential's cell as it was.", "In our tests the cohesive energies of 22 transition metals missed by 0.4 eV per atom on average, and a compound carries its elements' errors in proportion.", "The states at the Fermi level are averaged over about 0.1 eV.", "A label such as Zn1 counts that element's sites, in the structure's order.", "The formation energy is relative to hcp Sc (ferromagnetic in r²SCAN, unlike the real metal; the moments lower that metal by about 40 meV per Sc atom), fcc Ag and hcp Zn.", "Our list of phases has no other structure of this formula, so none was compared."], "values": {"formation_energy_eV_per_atom": -0.041, "energy_above_hull_meV_per_atom": 101, "cohesive_energy_eV_per_atom": 1.76, "band_gap_eV": 0.0, "states_at_fermi_level_per_eV_per_atom": 0.3, "unenhanced_sommerfeld_coefficient_mJ_per_K2_per_mol_of_atoms": 0.7, "density_g_per_cm3": 7.3, "volume_Å3_per_atom": 15.18, "magnetic_order": "none", "dimensions_of_bonding": 3, "is_polar": true, "nearest_neighbours_Å": {"Zn–Zn": 2.53, "Ag–Zn": 2.7, "Sc–Zn": 2.75}, "neighbours": {"Sc": "12 Zn at 2.75 to 3.12 Å and 2 Ag at 3.14 Å", "Ag": "10 Zn at 2.70 to 2.85 Å and 2 Sc at 3.14 Å [distorted anticuboctahedron]", "Zn1 and Zn2": "12 Zn at 2.60 to 3.14 Å", "Zn3": "11 Zn at 2.68 to 3.14 Å, 1 Ag at 2.72 Å and 1 Sc at 3.12 Å", "Zn4": "11 Zn at 2.60 to 3.14 Å and 1 Sc at 2.84 Å [distorted anticuboctahedron]", "Zn5": "7 Zn at 2.53 to 2.81 Å, 2 Sc at 2.75 and 2.88 Å and 2 Ag at 2.76 and 2.85 Å", "Zn6": "11 Zn at 2.58 to 2.93 Å", "Zn7": "9 Zn at 2.58 to 2.92 Å, 1 Ag at 2.70 Å and 1 Sc at 2.82 Å"}, "lowest_mixture_of_other_formulas": [{"formula": "ScZn12", "space_group": "I4/mmm", "share_of_atoms": 0.812, "formation_energy_eV_per_atom": -0.163, "structure_is_from": "the Materials Project"}, {"formula": "AgZn2", "space_group": "Fd-3m", "share_of_atoms": 0.188, "formation_energy_eV_per_atom": -0.048, "structure_is_by_analogy": true}], "energy_above_that_mixture_meV_per_atom": 101}, "structure": {"cell": {"a": 8.471, "b": 6.196, "c": 9.255}, "sites": [["Sc", "2a", 0, 0, 0], ["Ag", "2a", 0, 0, 0.4447], ["Zn", "2b", 0.5, 0, 0.4222], ["Zn", "2b", 0.5, 0, 0.976], ["Zn", "4c", 0.2439, 0, 0.2531], ["Zn", "4c", 0.2573, 0, 0.8039], ["Zn", "4d", 0, 0.2043, 0.7209], ["Zn", "4e", 0.5, 0.2186, 0.7029], ["Zn", "8f", 0.2595, 0.2184, 0.5318]], "relaxed_in": "r²SCAN", "before_relaxation": {"source": "a calculated one from the Alexandria database", "space_group": "Amm2", "cell": {"a": 8.772, "b": 6.197, "c": 9.351}, "sites": [["Sc", "2a", 0, 0, 0], ["Ag", "2a", 0, 0, 0.4518], ["Zn", "2b", 0.5, 0, 0.4297], ["Zn", "2b", 0.5, 0, 0.9736], ["Zn", "4c", 0.2409, 0, 0.2591], ["Zn", "4c", 0.2569, 0, 0.8055], ["Zn", "4d", 0, 0.206, 0.7243], ["Zn", "4e", 0.5, 0.2262, 0.7051], ["Zn", "8f", 0.258, 0.2221, 0.5351]]}}, "notes_on_the_results": {"notes": ["No lower state came from starting with parallel or opposed spins."]}, "run_times": {"relaxation_and_ground_state": ["The learned potential PET-MAD, first guess at the structure, which DFT may not use (16 atoms): 15 s on 4 vCPUs (AMD EPYC).", "r²SCAN single point, 5 runs (16 atoms): from 23 s (144 k-points, light settings) to 33 s (192 k-points, light settings) on 4 vCPUs (AMD EPYC), summing to 2.4 min.", "r²SCAN single point, 8 runs: from 13 s (16 atoms, 144 k-points, spin-polarised, light settings) to 71 s (16 atoms, 864 k-points) on 16 vCPUs, summing to 4.6 min.", "r²SCAN relaxation, 2 runs (16 atoms): 30 s (144 k-points, 8 steps) and 70 s (864 k-points, 4 steps) on 16 vCPUs (AMD EPYC).", "r²SCAN single point with band energies (16 atoms, 245 k-points, bands at 173 k-points): 31 s on 16 vCPUs (AMD EPYC).", "Together these used 2.0 vCPU-hours."]}}